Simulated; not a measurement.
{"material": "amorphous Ta₂O₅", "defect": "interstitial Na", "method": "These results are calculated by density functional theory, in the hybrid HSE06 unless a key names another functional. The film is modelled by 6 periodic cells, with no surface, which were chosen from 8 for a low energy and a wide gap. First the learned potential PET-MAD-S 1.6 quenched them from the melt at about 70 K/ps, with springs to keep hot anions from pairing. r²SCAN then aged each by keeping whichever of over 100 local disturbances lowered it, and r²SCAN+rVV10 relaxed it to zero stress. Plain r²SCAN then relaxed its atoms once more. Each site is a random hollow of a cell. The film only relaxes about the defect, and isn't melted or annealed with it, so an impurity that was there during growth may be bonded otherwise. The search can move the defect by a bond or more, and to another place at each charge. Our plane-wave PAW DFT code relaxed each charge at fixed volume and spin, first in r²SCAN (500 eV) from distorted starts and from the neighbouring charges' structures, and then in HSE06 (450 eV) from the best of those, at Γ. Spin–orbit coupling and zero-point motion are left out. Charged cells have Kumagai and Oba's correction, and vertical levels that of Gake et al., both in our own code, with the film's dielectric constants from perturbation theory in r²SCAN, at Γ in one to three of its cells.", "known_error": "In our tests, mostly on vacancies, H and main-group guests in oxides and nitrides, a site's thermodynamic level in HSE06 moved by 0.05 eV in VASP at the same structures (root mean square), by 0.2 in a cell four times as large, and by 0.2 with 60% more starts, which moved a mean of six sites by 0.1. Most hardly moved, and a few by 1 eV or more. Those starts moved HSE06's vertical levels by 0.4 eV, and formation energies in both HSE06 and r²SCAN by 0.2, apart from two sites in Si₃N₄. Where we compared them, HSE06's gaps of such cells lay from about 1.5 eV under measured ones (SiO₂ and AlN) to about 1 over (Nb₂O₅), so whether a level near an edge is in a real film's gap isn't settled.", "check_against_measurements": "In HSE06, eleven vertical levels in amorphous oxides were 0.9 eV from measured absorption, photoemission and detrapping energies (root mean square), which misses our bar of 0.6, though an absorption also has the attraction that these leave out. The error in a change was 1.2 eV, against 2.1 for predicting none. HSE06's thermodynamic levels in two silicate glasses failed against redox potentials in melts: under 80% of pairs were in order, and changes were worse than predicting none. A melt compensates each charge and these cells don't, and the errors follow the defect's charge, by about 1 eV for each unit.", "definitions": "A level is the Fermi level at which two relaxed charges are equal in energy, whatever barrier lies between them. A vertical level keeps the atoms of its first charge, and has no attraction between electron and hole. Each method's edges are its own highest filled and lowest empty levels of the same cell with nothing added. They can be tail states, and they and the film's own traps can lie on the miscoordinated atoms that a fast quench leaves. U is the level at which a charge gains an electron less that at which it loses one. It is given only at sites where every carrier is on or beside the defect, and the spin on the Na changes in both steps with no bond between anions made or broken, so its mean needn't be the difference of the mean levels. A carrier counts as spread if under about half of it lies in a sphere of 15 atoms' volume. So small a cell can't hold a shallow, hydrogen-like state. A state with no unpaired electron is spin-restricted. Each method has its own state of each charge, which is the lowest that it found, except that one with a spread carrier has to be 0.7 eV lower to count, and one with a carrier trapped elsewhere 0.5 eV. Charges that weren't tried can be lower, as the film itself can trap further carriers. A bond is any contact within 0.45 Å of the covalent radii's sum that no third atom bridges at over 80°. Formation energies have the Fermi level at the method's own valence edge, and exchange atoms with bcc Na. They leave out what the glass itself gained, where undoing the defect shows a gain. If the Na held all the change, its formal valence would be the charge. An atom's spin or share is that in its Voronoi cell.", "charges_tried": ["+1", "0"], "site": "6 of 6", "place_angstrom": [2.84, 7.71, 0.71], "the_host_cells_atoms_by_number_of_bonds_in_r2scan": {"O": {"2": 54, "3": 21}, "Ta": {"4": 1, "5": 9, "6": 18, "7": 2}}, "structure_before_relaxing_made_from_the_r2scan_host": {"lattice_angstrom": [[11.771, -0.259, -0.158], [-0.258, 11.714, 0.072], [-0.147, 0.063, 10.835]], "positions_angstrom": {"O1": [6.88, 5.65, 2.78], "O2": [3.8, 0.93, 8.19], "O3": [10.75, 1.14, 3.87], "O4": [6.19, 8.53, 7.12], "O5": [8.62, 11.17, 3.33], "O6": [0.07, 5.25, 7.31], "O7": [11.25, 5.93, 4.68], "O8": [5.7, 2.17, 9.89], "O9": [7.59, 6.25, 7.73], "O10": [4.79, 5.9, 7.98], "O11": [0.36, 3.97, 9.86], "O12": [8.88, 4.71, 0.42], "O13": [8.34, 9.63, 6.53], "O14": [4.68, 4.22, 3.54], "O15": [10.03, 8.7, 3.91], "O16": [6.92, 3.32, 1.42], "O17": [3.72, 3.0, 0.75], "O18": [0.02, 7.33, 10.18], "O19": [7.99, 8.76, 2.0], "O20": [2.47, 4.02, 6.28], "O21": [2.38, 10.32, 9.46], "O22": [5.54, 10.63, 3.24], "O23": [1.29, 1.76, 7.26], "O24": [2.24, 11.01, 6.67], "O25": [1.93, 5.25, 3.95], "O26": [4.18, 1.75, 5.39], "O27": [5.2, 10.63, 8.81], "O28": [0.22, 9.36, 5.98], "O29": [8.71, 3.28, 3.51], "O30": [5.91, 9.42, 0.52], "O31": [2.63, 3.12, 8.89], "O32": [11.24, 0.87, 9.79], "O33": [4.19, 6.58, 5.5], "O34": [7.0, 7.18, 4.82], "O35": [10.67, 11.43, 1.7], "O36": [6.95, 1.12, 4.34], "O37": [3.32, 9.97, 1.47], "O38": [2.08, 2.46, 3.25], "O39": [4.24, 0.28, 0.14], "O40": [1.94, 1.11, 10.06], "O41": [7.75, 3.27, 7.35], "O42": [1.88, 0.48, 1.67], "O43": [-0.07, 3.37, 5.35], "O44": [5.27, 11.01, 6.23], "O45": [9.28, 1.61, 5.73], "O46": [8.77, 1.92, 9.84], "O47": [9.37, 9.86, 0.3], "O48": [9.12, 7.62, 10.1], "O49": [10.74, 8.2, 1.55], "O50": [4.25, 6.86, 3.08], "O51": [7.81, 0.35, 7.66], "O52": [9.7, 5.87, 2.59], "O53": [6.9, 6.97, 10.6], "O54": [10.74, 9.3, 8.57], "O55": [1.86, 6.74, 6.01], "O56": [1.03, 7.52, 3.08], "O57": [8.87, 1.57, 1.63], "O58": [0.51, 10.06, 0.28], "O59": [6.21, 4.84, 5.71], "O60": [0.43, 10.75, 3.52], "O61": [9.99, 5.4, 8.98], "O62": [2.64, 8.86, 4.65], "O63": [4.86, 3.24, 7.58], "O64": [4.79, 1.31, 2.74], "O65": [1.16, 0.84, 4.98], "O66": [9.68, 7.58, 6.49], "O67": [11.65, 2.16, 1.5], "O68": [6.76, 0.35, 0.83], "O69": [10.55, 11.29, 6.5], "O70": [6.91, 4.48, 9.39], "O71": [3.49, 8.67, 7.61], "O72": [2.02, 6.32, 8.67], "O73": [3.15, 11.3, 4.21], "O74": [10.78, 2.15, 7.67], "O75": [7.52, 9.66, 9.23], "Ta76": [7.51, 8.73, 10.9], "Ta77": [8.28, 4.61, 2.24], "Ta78": [7.33, 2.0, 0.21], "Ta79": [5.55, 5.86, 4.2], "Ta80": [9.51, 9.79, 2.37], "Ta81": [8.82, 1.89, 7.7], "Ta82": [6.67, 10.31, 7.66], "Ta83": [0.74, 2.27, 9.05], "Ta84": [7.74, 7.66, 6.42], "Ta85": [3.79, 2.84, 2.63], "Ta86": [1.61, 10.39, 4.97], "Ta87": [8.26, 5.8, 9.72], "Ta88": [5.14, 0.19, 4.53], "Ta89": [2.67, 7.04, 4.08], "Ta90": [10.46, 1.18, 0.57], "Ta91": [0.7, 1.01, 3.05], "Ta92": [11.39, 1.3, 5.82], "Ta93": [3.27, 2.45, 6.86], "Ta94": [0.82, 4.99, 5.5], "Ta95": [3.26, 6.86, 7.36], "Ta96": [0.15, 5.69, 9.08], "Ta97": [8.71, 1.35, 3.82], "Ta98": [3.45, 10.6, 8.03], "Ta99": [10.39, 9.36, 6.75], "Ta100": [3.81, 2.0, 9.96], "Ta101": [5.1, 10.8, 1.44], "Ta102": [10.8, 8.6, 10.43], "Ta103": [10.94, 7.14, 3.25], "Ta104": [6.14, 4.61, 7.6], "Ta105": [2.13, 10.98, 0.42], "Na106": [2.84, 7.71, 0.71]}}, "gap_in_hse06_ev": 4.88, "gap_in_r2scan_ev": 3.79, "levels": [{"charges": "+1/0", "above_valence_edge_in_hse06_ev": 4.62, "below_conduction_edge_in_hse06_ev": 0.26, "notes_on_hse06": ["Here a carrier lies mainly on the film's atoms beyond the defect's first neighbours at charge 0, in a trap that the film has anyway or that the defect made."]}], "states_in_hse06": [{"charge": "+1", "unpaired_electrons": 0, "lowest_of_the_charges_tried_at_fermi_levels": "below 4.62 eV", "formation_energy_in_r2scan_ev": -5.16, "correction_included_in_hse06_ev": 0.23, "bonds_of_the_added_Na": "O at 2.27, O at 2.28, O at 2.44, O at 2.76 Å", "unpaired_electrons_tried_in_either_method": [0], "starts": {"HSE06": 1, "r²SCAN": 6}, "largest_force_ev_per_angstrom": 0.023, "relaxed_positions_of_atoms_that_moved_over_0.15_angstrom": {"O30": [5.87, 9.24, 0.51], "Na106": [5.11, 6.96, 0.93]}}, {"charge": "0", "unpaired_electrons": 1, "carriers": "some trapped elsewhere in the film", "lowest_of_the_charges_tried_at_fermi_levels": "above 4.62 eV", "bonds_of_the_added_Na": "O at 2.25, O at 2.26, O at 2.45, O at 2.70 Å", "atoms_with_most_spin": [{"atom": "Ta97", "spin": 0.46, "from_the_added_atom_angstrom": 7.2, "bonds": "O at 1.86, O at 2.01, O at 2.02, O at 2.09, O at 2.11, O at 2.13 Å"}], "other_minima": [{"uncorrected_energy_over_this_in_hse06_ev": 0.2, "unpaired_electrons": 1}, {"uncorrected_energy_over_this_in_hse06_ev": 0.34, "unpaired_electrons": 1}], "unpaired_electrons_tried_in_either_method": [1], "starts": {"HSE06": 3, "r²SCAN": 23}, "largest_force_ev_per_angstrom": 0.017, "relaxed_positions_of_atoms_that_moved_over_0.15_angstrom": {"O30": [5.9, 9.24, 0.57], "Na106": [5.15, 6.94, 0.97]}}]}